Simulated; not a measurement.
{"formula": "InGa3O6", "space_group": "P-1", "property": "core-level shift in X-ray photoemission", "of": {"line": "Ga 2p", "reference": "gallium, in space group 64"}, "method": {"name": "r²SCAN without spin–orbit coupling, with a core electron taken out of one atom in a supercell of 80 atoms, and the valence electrons relaxed (ΔSCF). Our own script subtracts the reference crystal's result", "program": "VASP 6.6.1, with our DFT code and pydefect 0.10.1 for a charged supercell's images", "known_error": "In our tests on 16 lines of oxides with a gap, 11 shifts were 0.4 to 1.5 eV above the measured ones, by 1.1 on average, and the others, which were Ti's and those of the narrow-gap Bi₂O₂Se, were up to 0.8 below them."}, "notes": ["The hole leaves the supercell charged. The screening part includes a correction of +0.55 eV for its periodic images, with the electrons' permittivity of 3.7 to 3.9 that our DFT code gives in r²SCAN.", "Counted from the valence band's top, as the known error's measurements of such crystals are too, a shift tells as much of that top as of the atom's charge. Counted from the Fermi level, as most spectra are, the line would lie higher by up to that top's real distance from the conduction band. The top is r²SCAN's, whose error differs between kinds of state, so a small shift between two crystals with unlike tops may be the functional's.", "The sites of Ga are numbered as the structure lists them, and a value without a site is the mean over its atoms.", "A positive shift is a higher binding energy than the reference's. The initial-state part is from the level's depth in the ground state, and the screening part is positive where the hole is screened less well than in the reference. Satellites, vibrations and surfaces are left out.", "The level's depth is from the crystal's own cell, and the screening part from two runs of the supercell with the same settings, with the hole and without. There the hole's atom is a species of its own, and the others may have softer PAW files.", "The reference was calculated at its measured structure.", "The remaining notes are on the crystal's structure and ground state.", "The gap in r²SCAN is typically 20 to 30% too narrow, by our tests."], "structure": {"cell": {"a": 6.289, "b": 6.498, "c": 6.677, "alpha": 72, "beta": 61.95, "gamma": 75.79}, "sites": [["In", "2i", 0.0768, 0.3118, 0.195], ["Ga", "2i", 0.1081, 0.1729, 0.7089], ["Ga", "2i", 0.4052, 0.8117, 0.2941], ["Ga", "2i", 0.4222, 0.6883, 0.8169], ["O", "2i", 0.0628, 0.6664, 0.0614], ["O", "2i", 0.1295, 0.9665, 0.2635], ["O", "2i", 0.2392, 0.3233, 0.4042], ["O", "2i", 0.3013, 0.6778, 0.6035], ["O", "2i", 0.3683, 0.0101, 0.7688], ["O", "2i", 0.4555, 0.3527, 0.9321]], "relaxed_in": "r²SCAN", "starting_structure": "an ordered model of a disordered alloy, made by putting other elements into a structure from the Materials Project or the Crystallography Open Database and relaxing it with the learned potential PET-OMat"}, "values": {"binding_energy_from_the_valence_band_top_eV": 1115.35, "binding_energy_shift_eV": -1.05, "initial_state_part_eV": -3.22, "screening_part_eV": 2.18, "binding_energy_from_the_valence_band_top_by_site_eV": {"Ga1": 1115.35, "Ga2": 1115.36, "Ga3": 1115.36}, "binding_energy_shift_by_site_eV": {"Ga1": -1.06, "Ga2": -1.04, "Ga3": -1.05}, "initial_state_part_by_site_eV": {"Ga1": -3.21, "Ga2": -3.2, "Ga3": -3.26}, "screening_part_by_site_eV": {"Ga1": 2.15, "Ga2": 2.16, "Ga3": 2.21}, "counted_from": "the valence band's top", "reference_counted_from": "the Fermi level"}, "ground_state": {"method": "r²SCAN", "program": "our DFT code", "energy_above_hull_meV_per_atom": 12, "magnetic_order": "none"}, "run_times": {"this_property": ["Our DFT code, r²SCAN DFPT permittivity and Born charges with their ground state (20 atoms, 100 k-points, further k-points of its own for the field's response): 68 s on 16 vCPUs (AMD EPYC).", "pydefect, image-charge correction: 2 s on 4 vCPUs (Intel Xeon).", "Its runs, timed or not, include those on its reference."]}}